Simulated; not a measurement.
{"formula": "Ca2PtSn3", "space_group": "Cm", "property": "plasma frequency and Fermi velocity", "method": {"name": "r²SCAN", "program": "The DFT code and BoltzTraP2 26.3.1", "known_error": "In our tests on 28 metals, its plasma frequencies missed the measured ones by 13% in the median and were mostly too high, most of all in the magnets Fe and FeSn, at 1.7 and 2.6 times the measured."}, "notes": ["BoltzTraP2 interpolated the bands from 1020 irreducible k-points. The sums over the Fermi surface are at 300 K, without spin–orbit coupling. The plasma frequency is Drude's, unscreened. All electrons are taken to have one mean free path λ, which isn't calculated. Correlations that make electrons heavier are left out."], "structure": {"cell": {"a": 10.955, "b": 4.852, "c": 7.659, "beta": 131.95}, "sites": [["Ca", "2a", 0, 0, 0], ["Ca", "2a", 0.1089, 0, 0.6068], ["Pt", "2a", 0.3668, 0, 0.5627], ["Sn", "2a", 0.3801, 0, 0.2157], ["Sn", "2a", 0.6796, 0, 0.9569], ["Sn", "2a", 0.7256, 0, 0.4077]], "relaxed_in": "r²SCAN", "starting_structure": "a calculated one from the Alexandria database"}, "values": {"plasma_frequency_eV": 3.05, "rms_fermi_velocity_1e5_m_per_s": 4.61, "resistivity_times_mean_free_path_1e-16_ohm_m2": 27.1, "lowest_plasma_frequency_eV": 2.58, "highest_plasma_frequency_eV": 3.43, "resistivity_times_mean_free_path_along_best_axis_1e-16_ohm_m2": 21.1, "resistivity_times_mean_free_path_along_worst_axis_1e-16_ohm_m2": 35.3}, "ground_state": {"method": "r²SCAN", "program": "dft", "energy_above_hull_meV_per_atom": 66, "magnetic_order": "none"}, "notes_on_the_results": {"notes": ["The plasma frequency is 3.43 eV along b, 3.07 at 11° from the normal to the ab plane and 2.58 at 11° from a, with a root mean square of 3.05. On their own k-mesh, these sums have 0.42 states per eV and atom at the Fermi level.", "The resistivity times λ is 21.1 × 10⁻¹⁶ Ω m² along b, 28.6 at 13° from the normal to the ab plane and 35.3 at 13° from a, with a harmonic mean of 27.1."]}, "run_times": {"this_property": ["r²SCAN single point with band energies (6 atoms, 288 k-points, bands at 143 k-points): 37 s on 4 vCPUs (AMD EPYC).", "r²SCAN single point with band energies, 4 runs (6 atoms, 288 k-points): from 17 s (bands at 1,020 k-points) to 23 s (bands at 384 k-points) on 16 vCPUs (AMD EPYC), summing to 78 s.", "BoltzTraP2, band interpolation and Boltzmann transport, 3 runs (6 atoms, 4 bands): from 4 s (143 irreducible k-points) to 7 s (1,020 irreducible k-points) on 4 vCPUs (AMD EPYC), summing to 16 s.", "Together these used 24 vCPU-minutes."]}}